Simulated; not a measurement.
{"formula": "Ni7(PO4)6", "space_group": "C2/m", "property": "relaxed structure and formation energy", "method": {"name": "r²SCAN+U (U = 2.4 eV on Ni)", "program": "dft", "known_error": "On oxides and halides with a U in our tests, it missed measured formation enthalpies by 0.03 eV per atom and volumes by 1% on average. Its competing phases and elements may have used any of our builds. Put on one zero, their energies agreed within 0.13 meV per atom in nine of ten, but about one magnetic run in fifty ended in another state."}, "notes": ["A learned potential took the relaxation's first steps, and DFT finished it. No distortion of lower symmetry was looked for, except any that an order of spins or orbitals brings, so the crystal may be unstable against one.", "The hull is built from a list of measured and predicted phases of these elements, in the same method. Most of those were relaxed by a learned potential and then loosely by DFT, which in a few left the potential's cell as it was.", "The energies of the metals with a U, and of O₂, F₂ and Cl₂, each have a shift that is fitted to measured formation enthalpies.", "A label such as Ni1 counts that element's sites, in the structure's order.", "The formation energy is relative to Ni's fitted energy, black P (measured enthalpies usually start from red P or else from white P, which lies higher) and O₂'s fitted energy.", "Its gap is called direct or indirect in the zone of the magnetic cell, which is twice as large as the crystal's primitive cell and folds its bands.", "In our tests on oxides of divalent Mn or Ni, the gap in r²SCAN with a U was mostly too narrow, by up to 1.8 eV.", "r²SCAN+U can choose the wrong magnetic order, or give one to a crystal that really has none."], "caution": "Some of these results are doubtful; see the notes after them.", "values": {"formation_energy_eV_per_atom": -1.856, "energy_above_hull_meV_per_atom": 94, "band_gap_eV": 0.08, "gap_is_direct": true, "least_direct_gap_eV": 0.08, "density_g_per_cm3": 3.59, "volume_Å3_per_atom": 12.27, "magnetic_order": "antiferromagnetic", "kind_of_order_is_decided_in_this_method": false, "net_moment_μB_per_formula_unit": 0.0, "dimensions_of_bonding": 3, "is_polar": false, "nearest_neighbours_Å": {"P–O": 1.48, "Ni–O": 1.93}, "neighbours": {"Ni1 and Ni3": "6 O at 1.93 to 2.10 Å [NiO₆ octahedron, angles 74 to 99°]", "Ni2": "6 O (4 at 2.06 and 2 at 2.11 Å) [NiO₆ octahedron, angles 71 to 99°]", "P1 and P2": "4 O at 1.48 to 1.59 Å", "O1 and O5": "1 P at 1.48 to 1.50 Å and 1 Ni at 1.93 to 1.99 Å (P–O–Ni 129 to 154°)", "O2, O3, O4, O6 and O7": "1 P at 1.54 to 1.59 Å and 2 Ni at 1.94 to 2.11 Å"}, "shortest_distances_of_other_pairs_Å": {"Ni–Ni": 3.05}, "lowest_mixture_of_other_formulas": [{"formula": "Ni2P2O7", "space_group": "P2_1/c", "share_of_atoms": 0.595, "formation_energy_eV_per_atom": -2.1, "structure_is_from": "the Materials Project"}, {"formula": "Ni3(PO4)2", "space_group": "P2_1/c", "share_of_atoms": 0.351, "formation_energy_eV_per_atom": -1.996, "structure_is_from": "the Materials Project"}, {"formula": "O2", "share_of_atoms": 0.054}], "energy_above_that_mixture_meV_per_atom": 94}, "structure": {"cell": {"a": 10.421, "b": 13.744, "c": 6.516, "beta": 103.44}, "sites": [["Ni", "2a", 0, 0, 0], ["Ni", "4g", 0, 0.3817, 0], ["Ni", "8j", 0.1664, 0.1926, 0.8162], ["P", "4i", 0.2991, 0, 0.0156], ["P", "8j", 0.091, 0.1956, 0.2831], ["O", "4i", 0.1872, 0, 0.124], ["O", "4i", 0.4393, 0, 0.1608], ["O", "8j", 0.0113, 0.1111, 0.7977], ["O", "8j", 0.0136, 0.2813, 0.7705], ["O", "8j", 0.1563, 0.182, 0.5085], ["O", "8j", 0.1908, 0.2088, 0.1433], ["O", "8j", 0.1981, 0.4065, 0.121]], "relaxed_in": "r²SCAN+U (U = 2.4 eV on Ni)", "before_relaxation": {"source": "a calculated one from the Materials Project", "space_group": "C2/m", "cell": {"a": 10.69, "b": 14.073, "c": 6.532, "beta": 104.33}, "sites": [["Ni", "2a", 0, 0, 0], ["Ni", "4g", 0, 0.3822, 0], ["Ni", "8j", 0.1676, 0.1925, 0.8132], ["P", "4i", 0.3027, 0, 0.0145], ["P", "8j", 0.0918, 0.1968, 0.2746], ["O", "4i", 0.1907, 0, 0.1169], ["O", "4i", 0.4417, 0, 0.1655], ["O", "8j", 0.0039, 0.1104, 0.7877], ["O", "8j", 0.0066, 0.2821, 0.7714], ["O", "8j", 0.1652, 0.1861, 0.5051], ["O", "8j", 0.1904, 0.2063, 0.1379], ["O", "8j", 0.1935, 0.4077, 0.1199]]}}, "notes_on_the_results": {"notes": ["Through its 6 O, Ni1 shares corners with 4 Ni (Ni–O–Ni 124°) and 6 P. Through its 6 O, Ni2 shares edges with 1 Ni and 2 P, and corners with 4 Ni (Ni–O–Ni 119 to 126°) and 2 P. Through its 6 O, Ni3 shares edges with 1 Ni and 1 P, and corners with 3 Ni (Ni–O–Ni 119 to 126°) and 4 P. Through its 4 O, P1 shares edges with 2 Ni, and corners with 3 Ni. Through its 4 O, P2 shares an edge with 1 Ni, and corners with 5 Ni.", "No other structure of this formula was found to lie lower.", "The magnetic order is undecided, since the lowest states are too close to rank with confidence.", "Occupations of the d shells' natural orbitals, out of 1 for each spin, with U = 2.4 eV on Ni: Ni1, majority 1.00 × 3, 0.96, 0.91 and minority 1.00 × 3, 0.17, 0.13; Ni2, majority 1.00 × 2, 0.99, 0.98, 0.97 and minority 1.00 × 3, 0.15, 0.14; Ni3, majority 1.00 × 3, 0.99, 0.78 and minority 1.00 × 2, 0.99, 0.22, 0.16.", "The electrons with a U may settle in several states, and this is the lowest that a search found in this cell."]}, "run_times": {"relaxation_and_ground_state": ["The learned potential PET-OMat, first guess at the structure, which DFT may not use (37 atoms): 17 s on 4 vCPUs (AMD EPYC).", "r²SCAN+U single point, 31 runs: from 13 s (37 atoms, 75 k-points, light settings) to 2.0 min (74 atoms, 48 k-points, spin-polarised, light settings) on 16 vCPUs, summing to 23 min.", "r²SCAN+U search for the lowest filling of the orbitals (37 atoms, 8 k-points, spin-polarised, light settings): 3.5 min on 4 vCPUs (Intel Xeon).", "r²SCAN+U search for the lowest filling of the orbitals (74 atoms, 4 k-points, spin-polarised, light settings): 22 s on 16 vCPUs (AMD EPYC).", "r²SCAN+U relaxation, 6 runs (spin-polarised): from 57 s (74 atoms, 45 k-points, 2 steps) to 2.4 min (37 atoms, 96 k-points, 10 steps) on 16 vCPUs, summing to 9.5 min.", "r²SCAN+U single point with band energies, 2 runs (74 atoms, 108 k-points, spin-polarised): 2.9 min (bands at 10 k-points) and 5.8 min (bands at 90 k-points) on 16 vCPUs (Intel Xeon).", "Together these used 11 vCPU-hours."]}}